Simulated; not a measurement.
{"formula": "C2H3CuO2", "space_group": "P2_1/m", "property": "spin–orbit splittings at the band edges", "method": {"name": "r²SCAN with spin–orbit coupling", "program": "dft", "known_error": "In our tests on 11 semiconductors with no atom heavier than tellurium, r²SCAN's split-off energies were typically 5% under the measured ones (in Carrier and Wei, arXiv:cond-mat/0403409), while its gaps are usually too narrow, and its spin splittings have had only one test against measurement (Sakano et al., arXiv:1205.3005)."}, "notes": ["The bands, and so the gap, were made self-consistent with spin–orbit coupling, with no atom moved.", "The crystal has an inversion, which with time reversal keeps every level twofold, so no band's spins are split.", "Coordinates of k are in the reciprocal axes of the conventional cell.", "The remaining notes are on the crystal's structure and ground state.", "r²SCAN binds monovalent Cu in oxides too weakly against divalent Cu and the metal, by about 0.1 eV for each Cu atom in our test against measurement. So it makes Cu₂O unstable against CuO and Cu, though the real one is stable.", "r²SCAN+rVV10 puts Cu's and Ag's filled d levels too high, so such a compound's gap is typically 0.6 to 1.1 eV too narrow, and can close."], "structure": {"cell": {"a": 5.136, "b": 5.762, "c": 9.839, "beta": 92.63}, "sites": [["Cu", "2e", 0.0875, 0.25, 0.0405], ["Cu", "2e", 0.6618, 0.25, 0.9171], ["H", "2e", 0.4051, 0.25, 0.6259], ["H", "2e", 0.6399, 0.25, 0.4188], ["H", "4f", 0.1264, 0.0977, 0.559], ["H", "4f", 0.3811, 0.0984, 0.3287], ["C", "2e", 0.0741, 0.25, 0.7518], ["C", "2e", 0.1938, 0.25, 0.6161], ["C", "2e", 0.5088, 0.25, 0.3289], ["C", "2e", 0.6546, 0.25, 0.2008], ["O", "2e", 0.2226, 0.25, 0.8585], ["O", "2e", 0.5145, 0.25, 0.0899], ["O", "2e", 0.8277, 0.25, 0.7517], ["O", "2e", 0.9, 0.25, 0.2057]], "relaxed_in": "r²SCAN+rVV10", "starting_structure": "a measured one from the Crystallography Open Database"}, "values": {"r²SCAN_gap_without_the_coupling_eV": 1.44, "r²SCAN_gap_with_the_coupling_eV": 1.43, "valence_top_at": "near k = (0.5, 0.25, −0.5)", "conduction_bottom_at": "Γ", "valence_spin_splitting_meV": 0, "valence_spin_splitting_coefficient_α_eV_Å": 0, "conduction_spin_splitting_meV": 0, "conduction_spin_splitting_coefficient_α_eV_Å": 0}, "ground_state": {"method": "r²SCAN+rVV10", "program": "dft", "energy_above_hull_meV_per_atom": 153, "magnetic_order": "none"}, "notes_on_the_results": {"notes": ["Without the coupling, neither edge is a threefold level that lies clear of the other bands, so no split-off energy is given.", "The remaining notes are on the crystal's structure and ground state.", "Its volume ends 8% smaller and its cell's b ends 7% shorter than in the measured structure from which it began. The calculation leaves out thermal and zero-point expansion."]}, "run_times": {"this_property": ["r²SCAN single point (32 atoms, 36 k-points): 17 s on 4 vCPUs (AMD EPYC).", "r²SCAN single point (32 atoms, 140 k-points): 11 s on 16 vCPUs (AMD EPYC).", "r²SCAN single point with band energies, 2 runs (32 atoms, 36 k-points): 7 s (bands at 20 k-points) and 14 s (bands at 93 k-points) on 16 vCPUs (AMD EPYC).", "r²SCAN+SOC single point with band energies (32 atoms, 36 k-points, with a search for the band edges over many further k-points): 20 s on 16 vCPUs (AMD EPYC).", "Together these used 15 vCPU-minutes."]}}